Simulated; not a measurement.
{"material": "amorphous SiO₂/largely crystalline HfO₂ with an oxide layer of 50% Ho and 50% W", "family": "dipole layers between amorphous silica and largely crystalline hafnia", "design": {"dopant": "W", "codopant": "Ho", "share": 50}, "added_cations_1e14_per_cm2": {"Ho": 3.63, "W": 3.63}, "method": "Learned potentials made this structure. NEP89 quenched the two films, and PET-MAD relaxed them, and then, with every mass set to 25 u, melted the middle of the stack at 5000 K, held it at 3200 K for 4.5 ps, cooled it to 1400 K in 9 ps and then to 100 K, and relaxed it. r²SCAN in our DFT code at 500 eV (PAW, Γ point, dipole correction) then relaxed it for up to 12 steps, towards 0.12 eV/Å. Atoms tagged 0 stayed where the potentials put them, and those tagged 2 moved as one body. The undoped stacks' and crystalline oxides' values were calculated beforehand in our DFT code, with the same PAW files. A threshold shift is the vacuum step of a blank, which is the same stack with a layer of HfO₂, less this stack's. The learned potential is poor for open 4f shells, so it melted Y in place of Ho, and only the DFT relaxation tells the two apart. There Ho is trivalent, with its 4f electrons held in the core, so their levels are left out of the gap.", "check_against_measurements": "This method missed its check: for six elements, differences between mean shifts were 0.32 V off, where 0.25 was allowed and predicting no change gives 0.44. That supports a large change's direction, and not its size. The other quantities are unchecked. No measured shift was compared for Ho. No measured shift was compared for W.", "limits": "There is no silicon channel, gate metal or fixed charge, and the layer was put at the interface by hand. The potentials have no explicit long-range electrostatics. PET-MAD's energies favour large dipoles more than r²SCAN's do, so it probably exaggerates differences between layers. The slab's free faces can set its gap. The melt's height is fixed by an assumed volume for each oxide, which the added thickness mostly repeats.", "note": "This is one small glass. Its step scatters from glass to glass by 0.6 to 1.2 V, depending on the layer, so only the mean of many is a prediction. A state's shares are as our DFT code divides it among the atoms, and another division would give other shares.", "caution": "Some of these results are doubtful; see the notes after them.", "zero_of_the_shifts": "The blank only adds HfO₂ to HfO₂, which should shift nothing, yet its vacuum step lies 0.26 ± 0.05 V from that of the stack with no layer, for an unknown cause. So the zero of these shifts is unsure by about that much, and those from the blank were mostly more negative than the measured ones. This layer's mean shift is negative from the blank and positive from the stack with no layer, so the calculation doesn't show which way it moves a threshold.", "threshold_shift_of_all_cells_V": {"mean": -0.226, "standard_error": 0.082, "cells": 126, "mean_from_the_stack_with_no_layer": 0.037}, "r2SCAN": {"vacuum_step_hafnia_less_silica_eV": -0.126, "slab_gap_eV": 2.8, "highest_filled_state_shares": {"Si": 0.0, "O": 0.95, "Hf": 0.05, "W": 0.0, "Ho": 0.0}, "lowest_empty_state_shares": {"Si": 0.01, "O": 0.37, "Hf": 0.02, "W": 0.57, "Ho": 0.04}, "threshold_shift_V": -1.791, "largest_force_left_eV_per_angstrom": 0.107, "dopants": {"Ho": {"effective_coordination_number": 5.0, "oxygen_bond_angstrom": 2.216, "share_of_its_oxygens_on_Si": 0.11, "share_of_its_oxygens_on_Hf": 0.56}, "W": {"effective_coordination_number": 4.57, "oxygen_bond_angstrom": 1.848, "share_of_its_oxygens_on_Si": 0.16, "share_of_its_oxygens_on_Hf": 0.37}}, "Si_O_Si_bridges": 46, "oxygens_on_one_Si": 4, "O_O_bonds": 0}, "structure_from_the_learned_potentials": {"cell_angstrom": [10.5, 10.5, 30.0], "elements": "Si Si O O Si O Si O O O O O Si O O O Si O O O O Si O O Si O O O O O Si O O O O O O Si O O Si O O O Si O O O O O O Si O Si O O O Si O Si Si O Si Si Si Si Si O Si O Si O O O O Hf O Hf O O Hf O O Hf Hf Hf O Hf Hf O Hf O O O O O O O O Hf Hf O O O Hf Hf O Hf O O O O O Hf O O Hf Hf O O O Hf O O O O O Hf O O O Hf Hf O O O O Hf Hf Hf O O O O O O O O W Ho W O Ho O O O W O O W Ho O O O O O Ho O O O", "tags": "11101100101010010100111100111001100011101110011100100000011110100000011022212222111112112111122221212221221222112112221111211121112221221121212111111111111111111111111111", "positions_angstrom": [[10.114, 7.842, 11.668], [9.179, 5.233, 12.526], [9.591, 7.571, 10.123], [8.092, 8.083, 7.788], [0.174, 2.778, 9.103], [9.472, 9.192, 12.297], [3.524, 4.917, 7.813], [3.116, 3.634, 6.869], [2.725, 8.316, 9.926], [4.098, 6.416, 5.321], [4.403, 2.731, 11.42], [0.769, 2.7, 5.892], [7.868, 9.503, 12.531], [2.774, 8.664, 6.291], [2.64, 6.227, 7.454], [7.607, 1.856, 9.737], [5.498, 5.743, 5.954], [0.504, 4.243, 9.736], [1.29, 6.825, 5.366], [4.812, 10.078, 5.885], [5.081, 9.301, 10.339], [4.786, 3.356, 9.972], [9.515, 6.793, 12.73], [3.023, 0.444, 10.807], [6.309, 0.128, 6.08], [5.06, 5.32, 7.46], [8.725, 3.068, 16.012], [2.941, 7.393, 16.572], [3.621, 4.319, 9.33], [6.863, 2.955, 7.523], [2.055, 2.389, 6.848], [5.072, 2.035, 9.078], [1.234, 7.97, 11.913], [10.346, 6.828, 7.707], [1.585, 2.335, 8.407], [8.13, 5.674, 8.801], [1.932, 2.941, 11.443], [8.554, 1.65, 11.0], [8.483, 2.689, 12.223], [6.619, 6.899, 5.897], [1.277, 4.389, 11.151], [10.032, 1.765, 10.244], [6.096, 6.762, 10.302], [3.594, 10.123, 8.32], [2.75, 7.057, 6.06], [8.073, 5.24, 11.357], [6.144, 4.209, 10.042], [7.816, 0.34, 11.654], [6.418, 1.572, 5.32], [9.166, 7.465, 5.466], [0.554, 7.35, 17.122], [3.431, 10.082, 6.714], [10.021, 4.987, 5.955], [7.791, 7.989, 6.18], [2.642, 0.963, 6.35], [6.151, 4.342, 5.346], [6.517, 0.387, 7.665], [2.562, 7.315, 11.205], [2.232, 5.734, 11.096], [3.579, 9.732, 9.853], [3.078, 1.827, 11.758], [9.66, 3.036, 7.875], [7.109, 5.479, 10.097], [9.029, 7.041, 8.627], [10.364, 6.546, 6.096], [6.956, 3.012, 5.89], [6.589, 1.735, 8.55], [8.534, 3.008, 5.493], [9.867, 3.431, 6.301], [0.118, 4.562, 12.249], [5.497, 7.982, 11.182], [7.341, 9.453, 5.627], [6.066, 7.398, 24.674], [8.458, 9.147, 22.666], [3.258, 0.397, 24.621], [5.626, 4.116, 19.183], [5.737, 2.148, 22.863], [9.875, 0.394, 23.152], [6.066, 0.398, 24.674], [3.209, 9.149, 22.664], [8.245, 5.621, 20.546], [9.684, 2.312, 18.977], [1.831, 3.89, 20.655], [2.988, 2.166, 20.503], [0.404, 3.945, 19.163], [7.21, 9.147, 24.251], [1.838, 7.457, 20.701], [8.354, 2.124, 20.541], [4.624, 7.398, 23.147], [4.474, 2.065, 19.063], [3.016, 9.167, 20.533], [1.902, 2.288, 18.6], [1.853, 9.031, 18.666], [5.737, 5.647, 22.862], [3.208, 2.149, 22.664], [0.816, 0.394, 24.677], [3.208, 5.651, 22.665], [5.69, 3.414, 17.211], [8.506, 3.898, 24.626], [5.718, 7.448, 19.407], [1.962, 5.645, 24.252], [6.066, 3.899, 24.675], [0.487, 9.146, 22.864], [6.91, 9.148, 19.043], [7.211, 5.647, 24.252], [1.961, 2.145, 24.252], [4.406, 5.749, 19.055], [7.211, 2.146, 24.252], [0.816, 3.896, 24.68], [3.257, 3.897, 24.62], [6.877, 5.753, 18.946], [9.605, 7.356, 21.03], [8.458, 2.149, 22.667], [7.163, 2.118, 16.864], [8.596, 4.595, 13.892], [3.258, 7.398, 24.623], [9.874, 7.395, 23.152], [4.625, 3.898, 23.148], [4.383, 7.407, 21.007], [9.611, 3.888, 21.004], [9.673, 5.648, 19.128], [2.989, 5.672, 20.509], [0.486, 5.645, 22.865], [6.938, 2.019, 14.556], [3.074, 4.345, 16.652], [7.094, 7.39, 20.859], [0.486, 2.146, 22.867], [5.73, 0.295, 19.465], [4.362, 3.926, 20.919], [4.396, 0.394, 21.034], [0.818, 7.395, 24.677], [1.963, 9.144, 24.251], [9.874, 3.895, 23.153], [1.739, 5.714, 18.852], [8.507, 7.398, 24.626], [8.507, 0.396, 24.624], [7.095, 0.403, 20.903], [8.312, 9.14, 20.569], [4.626, 0.399, 23.149], [0.338, 7.346, 19.278], [5.736, 9.148, 22.861], [9.602, 0.423, 20.972], [8.458, 5.65, 22.667], [3.024, 10.27, 16.259], [0.435, 4.42, 17.094], [1.282, 8.918, 14.872], [2.969, 1.277, 13.255], [7.097, 3.814, 20.554], [1.722, 5.576, 16.578], [0.357, 0.431, 19.013], [8.531, 2.728, 14.211], [6.74, 8.42, 12.125], [9.825, 9.979, 15.098], [8.013, 0.186, 16.348], [1.927, 0.407, 20.569], [0.386, 10.178, 16.907], [6.407, 9.857, 15.662], [6.226, 8.363, 16.457], [4.046, 7.555, 11.966], [1.86, 8.857, 16.766], [3.581, 2.26, 17.08], [1.434, 5.718, 14.899], [9.797, 1.445, 14.153], [4.441, 9.164, 19.099], [7.132, 1.775, 18.808], [9.683, 9.017, 19.106], [3.1, 9.847, 14.053], [7.789, 9.567, 14.157], [5.223, 9.814, 14.292], [5.554, 0.662, 16.746]]}, "structure_after_r2SCAN": {"cell_angstrom": [10.5, 10.5, 30.0], "elements": "Si Si O O Si O Si O O O O O Si O O O Si O O O O Si O O Si O O O O O Si O O O O O O Si O O Si O O O Si O O O O O O Si O Si O O O Si O Si Si O Si Si Si Si Si O Si O Si O O O O Hf O Hf O O Hf O O Hf Hf Hf O Hf Hf O Hf O O O O O O O O Hf Hf O O O Hf Hf O Hf O O O O O Hf O O Hf Hf O O O Hf O O O O O Hf O O O Hf Hf O O O O Hf Hf Hf O O O O O O O O W Ho W O Ho O O O W O O W Ho O O O O O Ho O O O", "tags": "11101100101010010100111100111001100011101110011100100000011110100000011022212222111112112111122221212221221222112112221111211121112221221121212111111111111111111111111111", "positions_angstrom": [[10.151, 7.874, 11.623], [9.202, 5.324, 12.507], [9.603, 7.568, 10.094], [8.092, 8.083, 7.788], [0.185, 2.794, 9.102], [9.547, 9.272, 12.154], [3.524, 4.917, 7.813], [3.116, 3.634, 6.869], [2.786, 8.325, 9.928], [4.098, 6.416, 5.321], [4.42, 2.767, 11.412], [0.769, 2.7, 5.892], [7.959, 9.539, 12.523], [2.774, 8.664, 6.291], [2.64, 6.227, 7.454], [7.621, 1.826, 9.723], [5.498, 5.743, 5.954], [0.537, 4.261, 9.721], [1.29, 6.825, 5.366], [4.812, 10.078, 5.885], [5.114, 9.359, 10.342], [4.803, 3.38, 9.969], [9.519, 6.887, 12.727], [3.042, 0.465, 10.82], [6.309, 0.128, 6.08], [5.06, 5.32, 7.46], [8.959, 3.117, 15.899], [3.191, 7.531, 16.379], [3.626, 4.323, 9.324], [6.863, 2.955, 7.523], [2.055, 2.389, 6.848], [5.082, 2.053, 9.079], [1.261, 7.957, 11.86], [10.346, 6.828, 7.707], [1.585, 2.335, 8.407], [8.13, 5.674, 8.801], [1.941, 2.971, 11.451], [8.582, 1.686, 10.989], [8.55, 2.807, 12.134], [6.619, 6.899, 5.897], [1.316, 4.43, 11.137], [10.055, 1.765, 10.221], [6.108, 6.815, 10.278], [3.594, 10.123, 8.32], [2.75, 7.057, 6.06], [8.073, 5.336, 11.361], [6.155, 4.242, 10.044], [7.84, 0.429, 11.734], [6.418, 1.572, 5.32], [9.166, 7.465, 5.466], [0.807, 7.492, 16.99], [3.431, 10.082, 6.714], [10.021, 4.987, 5.955], [7.791, 7.989, 6.18], [2.642, 0.963, 6.35], [6.151, 4.342, 5.346], [6.517, 0.387, 7.665], [2.618, 7.329, 11.21], [2.316, 5.744, 11.082], [3.602, 9.759, 9.861], [3.101, 1.867, 11.758], [9.66, 3.036, 7.875], [7.109, 5.52, 10.1], [9.029, 7.041, 8.627], [10.364, 6.546, 6.096], [6.956, 3.012, 5.89], [6.589, 1.735, 8.55], [8.534, 3.008, 5.493], [9.867, 3.431, 6.301], [0.149, 4.676, 12.208], [5.547, 8.038, 11.179], [7.341, 9.453, 5.627], [6.424, 7.534, 24.532], [8.816, 9.282, 22.524], [3.617, 0.533, 24.479], [5.969, 4.231, 19.069], [6.095, 2.283, 22.721], [10.233, 0.529, 23.01], [6.424, 0.534, 24.532], [3.567, 9.284, 22.522], [8.576, 5.757, 20.412], [10.006, 2.434, 18.834], [2.172, 4.033, 20.512], [3.311, 2.3, 20.382], [0.726, 4.072, 19.03], [7.568, 9.282, 24.109], [2.18, 7.588, 20.56], [8.692, 2.263, 20.416], [4.982, 7.533, 23.005], [4.771, 2.196, 18.935], [3.352, 9.298, 20.405], [2.21, 2.432, 18.456], [2.174, 9.168, 18.515], [6.095, 5.782, 22.72], [3.566, 2.284, 22.523], [1.175, 0.53, 24.535], [3.566, 5.786, 22.523], [5.941, 3.523, 17.068], [8.865, 4.034, 24.484], [6.063, 7.576, 19.246], [2.32, 5.78, 24.11], [6.424, 4.034, 24.534], [0.845, 9.282, 22.722], [7.241, 9.301, 18.919], [7.569, 5.782, 24.11], [2.32, 2.281, 24.11], [4.74, 5.86, 18.902], [7.569, 2.282, 24.11], [1.174, 4.031, 24.538], [3.615, 4.033, 24.478], [7.212, 5.866, 18.807], [9.949, 7.488, 20.89], [8.816, 2.284, 22.526], [7.387, 2.204, 16.771], [8.646, 4.656, 13.86], [3.616, 7.533, 24.481], [10.232, 7.531, 23.01], [4.983, 4.034, 23.006], [4.732, 7.533, 20.85], [9.966, 4.019, 20.853], [10.002, 5.783, 18.992], [3.335, 5.81, 20.361], [0.844, 5.781, 22.723], [7.111, 2.052, 14.482], [3.324, 4.461, 16.453], [7.438, 7.524, 20.698], [0.844, 2.281, 22.725], [6.044, 0.432, 19.344], [4.71, 4.056, 20.775], [4.731, 0.526, 20.899], [1.176, 7.531, 24.535], [2.321, 9.28, 24.109], [10.232, 4.03, 23.011], [2.067, 5.854, 18.69], [8.865, 7.533, 24.485], [8.865, 0.532, 24.483], [7.434, 0.549, 20.763], [8.645, 9.286, 20.434], [4.984, 0.534, 23.007], [0.659, 7.476, 19.16], [6.094, 9.284, 22.719], [9.95, 0.568, 20.823], [8.816, 5.785, 22.525], [3.261, 10.378, 16.114], [0.697, 4.565, 16.956], [1.492, 9.048, 14.737], [3.055, 1.347, 13.26], [7.441, 3.958, 20.447], [1.989, 5.699, 16.422], [0.684, 0.572, 18.893], [8.69, 2.773, 14.118], [6.807, 8.483, 12.093], [10.04, 10.07, 15.016], [8.232, 0.255, 16.264], [2.265, 0.54, 20.414], [0.632, 10.314, 16.787], [6.617, 9.91, 15.649], [6.428, 8.427, 16.476], [4.1, 7.615, 11.975], [2.094, 8.971, 16.641], [3.858, 2.405, 16.974], [1.658, 5.868, 14.751], [9.941, 1.478, 13.989], [4.764, 9.298, 18.962], [7.409, 1.977, 18.71], [10.032, 9.158, 18.989], [3.325, 9.913, 13.973], [7.985, 9.521, 14.149], [5.444, 9.878, 14.272], [5.793, 0.744, 16.724]]}, "notes_on_the_results": {"known_limit": "Where our DFT code holds a lanthanide's 4f shell in the core, it uses pslibrary's PAW files with an added f projector. That projector was set by agreement with VASP, so a repeat in VASP isn't wholly independent. "}, "run_times": ["melt and quench of 2 cells with the learned potential PET-MAD, 64 runs (170 atoms): 2,266 to 6,085 s each on 4 vCPUs (AMD EPYC, Intel Xeon).", "r²SCAN relaxation in our DFT code, 127 runs (170 atoms): 151 to 2,371 s each on 16 vCPUs (AMD EPYC, Intel Xeon).", "HSE06 single point in our DFT code, 4 runs (170 atoms): 523 to 592 s each on 16 vCPUs (AMD EPYC)."]}